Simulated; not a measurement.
{"formula": "Ca2Ni3PdAs4", "space_group": "P-4m2", "property": "optical response and colour of a metal", "method": {"name": "r²SCAN", "program": "dft", "known_error": "In our tests on 21 metals, its reflectance near 633 nm missed the measured one by 4 percentage points in the median, but by 19 to 28 in copper, TiN and AuAl₂, and in an earlier test by 38 in VN."}, "notes": ["The spectrum is that of independent particles, without local fields or spin–orbit coupling. The free electrons' damping isn't calculated, but taken as 0.1 eV. The transitions between bands are smeared by 0.1 eV, and their lifetimes, which would smooth peaks and dips, are left out.", "A reflectance is a flat surface's at normal incidence, and the colour is that of its mirror reflection in daylight. They and ε are means over polarisations. The film is free-standing and has that mean ε, and the sunlight is AM1.5G. The sphere is far smaller than the wavelength, and a value for a range is a mean over photon energy. The dip is the lowest clear local minimum from 390 to 750 nm, and its place is only rough.", "The lowest plasmon is taken as the first energy at which ε₁ rises through zero with an ε₂ under 2, or under 5 if that zero is sharp. The strongest peak of energy loss can lie far higher. Over 8 eV ε₁ often grazes zero, so the plasmon can be many eV wide, and another zero could have counted. Its energy hasn't been tested against measurement."], "structure": {"cell": {"a": 4.185, "c": 9.61}, "sites": [["Ca", "2g", 0, 0.5, 0.2531], ["Ni", "1a", 0, 0, 0], ["Ni", "2g", 0, 0.5, 0.6166], ["Pd", "1b", 0.5, 0.5, 0], ["As", "1c", 0.5, 0.5, 0.5], ["As", "1d", 0, 0, 0.5], ["As", "2g", 0, 0.5, 0.8581]], "relaxed_in": "r²SCAN", "starting_structure": "a calculated one from the Alexandria database"}, "values": {"unscreened_plasma_energy_of_free_electrons_eV": 3.87, "least_unscreened_plasma_energy_over_polarisations_eV": 3.34, "polarisation_of_plasmon_and_onset": "across c", "lowest_plasmon_eV": 16.04, "interband_onset_eV": null, "reflectance_percent": {"450 nm": 31, "550 nm": 48, "633 nm": 61, "650 nm": 62}, "permittivity_at_633_nm": {"ε1": -7.1, "ε2": 10}, "dip_in_reflectance": {"wavelength_nm": 440, "reflectance_percent": 29}, "interband_ε2": {"0.5 eV": 57, "0.75 eV": 56, "1 eV": 34, "1.25 eV": 30, "1.5 eV": 17, "2 eV": 9.5, "3 eV": 8.1, "5 eV": 7.3}, "plasmonic_quality_−ε1/ε2_at_633_nm": 0.69, "colour_CIELAB": {"L*": 76, "a*": 5, "b*": 20, "C*": 21}, "sunlight_absorbed_by_an_opaque_piece_percent": 41, "daylight_through_a_10_nm_film_percent": 47, "width_of_hyperbolic_range_eV": 0.0, "absorption_of_a_small_sphere_in_water_um2_per_um3": {"400 to 700 nm": 27, "700 to 1350 nm": 5.7}, "mean_interband_ε2_from_800_to_2500_nm": 38}, "ground_state": {"method": "r²SCAN", "program": "dft", "energy_above_hull_meV_per_atom": 10, "magnetic_order": "none"}, "notes_on_the_results": {"notes": ["The free electrons' plasma energy is 3.87 eV (4.1 across c and 3.3 along c). The plasmon is given for light polarised across c, where the crystal conducts best. That polarisation's ε₁ first rises through zero at 2.50 eV, but with an ε₂ of 7.6 that is too damped to count as a plasmon. The lowest zero that is sharp, or has little loss, is the plasmon at 16.04 eV.", "Up to 8 eV, the mean ε₂ of the transitions between bands has local peaks of 10 at 4.6 eV and 6.7 at 7.1 eV. For light polarised across c, the ε₂ of the transitions between bands is already over 1 at 0.3 eV, the lowest energy that is looked at, so no onset is given. A clear window, in which it stays under 1 just above the plasmon, is looked for only where the plasmon lies under 5 eV.", "At 633 nm, depending on the polarisation, it reflects 59% across c and 65% along c, a contrast of 7 points by the unrounded values.", "Between 0.5 and 5 eV, a small sphere of it in water absorbs with its most prominent peak at 2.37 eV, where its cross-section for each volume is 35 μm² per μm³ and ε is −2.8 + 5.5i for the polarisation that absorbs most. By 5 eV that cross-section has risen further, to 59. The sphere's plasmon needs ε₁ near −3.5 and a small ε₂.", "From 5.57 eV to 6.36 eV, ε₁ is negative for one polarisation and positive for another, and that is the widest of several such stretches. But to count as hyperbolic it has to be larger in size than ε₂ in both, and no such range is 0.05 eV wide. Within that stretch it comes nearest at 5.92 eV, where ε is −1.0 + 6.3i across c and 1.2 + 4.9i along c."]}, "run_times": {"this_property": ["r²SCAN single point with independent-particle optics (10 atoms, 384 k-points, 192-point k-mesh for the optics, 159 bands, k·p interpolation between the k-points): 2.0 min on 4 vCPUs (AMD EPYC)."]}}